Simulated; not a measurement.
{"formula": "K3ScSi2O7", "space_group": "P6_3/mmc", "property": "infrared spectrum", "method": {"name": "r²SCAN, from the harmonic vibrations at Γ and the Born charges", "program": "dft", "known_error": "In our tests of r²SCAN on 200 measured infrared and Raman lines of 41 crystals, half of the frequencies were within 1.6% and nine in ten within 7%, soft ones worst, but no intensity was compared with a measurement."}, "notes": ["Only a few kinds of bond are examined in naming a mode's motion, so it may also stretch others.", "The lines are at their harmonic, transverse frequencies. Stability away from Γ wasn't calculated. Intensities are areas, averaged over directions and for a mole of the formula as it's written. A relative one has the largest as 100, and is null where symmetry forbids the line. Brackets give the direction of the field that is absorbed. Only the main shares of the kinetic energy are given.", "The remaining notes are on the crystal's structure and ground state.", "The gap in r²SCAN is typically 20 to 30% too narrow, by our tests."], "caution": "Some of these results are doubtful; see the notes after them.", "structure": {"cell": {"a": 5.617, "c": 13.713}, "sites": [["K", "2b", 0, 0, 0.25], ["K", "4f", "1/3", "2/3", 0.5914], ["Sc", "2a", 0, 0, 0], ["Si", "4f", "1/3", "2/3", 0.1292], ["O", "2c", "1/3", "2/3", 0.25], ["O", "12k", 0.175, 0.35, 0.0922]], "relaxed_in": "r²SCAN", "starting_structure": "a measured one from the Crystallography Open Database"}, "values": {"infrared_active_lines": 13, "strongest_line_cm-1": 920, "its_intensity_km_per_mol": 4252, "total_intensity_km_per_mol": 9928, "highest_polar_longitudinal_frequency_cm-1": 1091, "lines": [{"frequency_cm-1": 22, "symmetry": "E2g", "relative_intensity": null, "raman_active": true, "kinetic_energy": "O 57%, K 41%"}, {"frequency_cm-1": 72, "symmetry": "E2u", "relative_intensity": null, "raman_active": false, "kinetic_energy": "K 37%, O 31%, Sc 19%"}, {"frequency_cm-1": 102, "symmetry": "E1u (⊥ c)", "relative_intensity": 2, "raman_active": false, "kinetic_energy": "K 65%, O 32%"}, {"frequency_cm-1": 113, "symmetry": "E1g", "relative_intensity": null, "raman_active": true, "kinetic_energy": "O 51%, K 38%", "motion": "turns Si₂O₇ groups"}, {"frequency_cm-1": 124, "symmetry": "B1g", "relative_intensity": null, "raman_active": false, "kinetic_energy": "K 96%"}, {"frequency_cm-1": 133, "symmetry": "E2g", "relative_intensity": null, "raman_active": true, "kinetic_energy": "O 58%, K 37%"}, {"frequency_cm-1": 135, "symmetry": "B2u", "relative_intensity": null, "raman_active": false, "kinetic_energy": "K 97%"}, {"frequency_cm-1": 138, "symmetry": "A1g", "relative_intensity": null, "raman_active": true, "kinetic_energy": "K 100%"}, {"frequency_cm-1": 140, "symmetry": "A2u (∥ c)", "relative_intensity": 0, "raman_active": false, "kinetic_energy": "K 84%"}, {"frequency_cm-1": 143, "symmetry": "A2g", "relative_intensity": null, "raman_active": false, "kinetic_energy": "O 100%", "motion": "turns Si₂O₇ groups"}, {"frequency_cm-1": 144, "symmetry": "B2g", "relative_intensity": null, "raman_active": false, "kinetic_energy": "O 100%", "motion": "bends Si₂O₇ groups"}, {"frequency_cm-1": 146, "symmetry": "E2g", "relative_intensity": null, "raman_active": true, "kinetic_energy": "K 81%"}, {"frequency_cm-1": 158, "symmetry": "E1u (⊥ c)", "relative_intensity": 5, "raman_active": false, "kinetic_energy": "O 53%, K 43%"}, {"frequency_cm-1": 184, "symmetry": "E1g", "relative_intensity": null, "raman_active": true, "kinetic_energy": "K 62%, O 35%"}, {"frequency_cm-1": 185, "symmetry": "B1g", "relative_intensity": null, "raman_active": false, "kinetic_energy": "K 90%"}, {"frequency_cm-1": 186, "symmetry": "E2u", "relative_intensity": null, "raman_active": false, "kinetic_energy": "K 61%, O 26%"}, {"frequency_cm-1": 188, "symmetry": "E1u (⊥ c)", "relative_intensity": 5, "raman_active": false, "kinetic_energy": "K 54%, O 33%"}, {"frequency_cm-1": 194, "symmetry": "A2u (∥ c)", "relative_intensity": 6, "raman_active": false, "kinetic_energy": "K 74%, O 17%"}, {"frequency_cm-1": 196, "symmetry": "B1u", "relative_intensity": null, "raman_active": false, "kinetic_energy": "O 100%", "motion": "turns Si₂O₇ groups"}, {"frequency_cm-1": 197, "symmetry": "A1u", "relative_intensity": null, "raman_active": false, "kinetic_energy": "O 100%", "motion": "bends Si₂O₇ groups"}, {"frequency_cm-1": 197, "symmetry": "E2g", "relative_intensity": null, "raman_active": true, "kinetic_energy": "O 45%, K 41%"}, {"frequency_cm-1": 233, "symmetry": "B2u", "relative_intensity": null, "raman_active": false, "kinetic_energy": "Sc 56%, O 37%"}, {"frequency_cm-1": 260, "symmetry": "B1g", "relative_intensity": null, "raman_active": false, "kinetic_energy": "O 46%, Si 42%", "motion": "shifts Si₂O₇ groups"}, {"frequency_cm-1": 284, "symmetry": "E2u", "relative_intensity": null, "raman_active": false, "kinetic_energy": "Sc 50%, O 48%"}, {"frequency_cm-1": 294, "symmetry": "E1u (⊥ c)", "relative_intensity": 36, "raman_active": false, "kinetic_energy": "Sc 68%, O 29%"}, {"frequency_cm-1": 327, "symmetry": "E2u", "relative_intensity": null, "raman_active": false, "kinetic_energy": "O 79%, Sc 19%", "motion": "bends Si₂O₇ groups"}, {"frequency_cm-1": 347, "symmetry": "A2u (∥ c)", "relative_intensity": 15, "raman_active": false, "kinetic_energy": "Sc 76%, O 17%", "motion": "stretches Sc–O"}, {"frequency_cm-1": 349, "symmetry": "E1g", "relative_intensity": null, "raman_active": true, "kinetic_energy": "O 91%", "motion": "bends Si₂O₇ groups"}, {"frequency_cm-1": 358, "symmetry": "E1u (⊥ c)", "relative_intensity": 6, "raman_active": false, "kinetic_energy": "O 97%", "motion": "bends Si₂O₇ groups"}, {"frequency_cm-1": 381, "symmetry": "A1g", "relative_intensity": null, "raman_active": true, "kinetic_energy": "O 85%", "motion": "bends Si₂O₇ groups"}, {"frequency_cm-1": 386, "symmetry": "E2g", "relative_intensity": null, "raman_active": true, "kinetic_energy": "O 100%", "motion": "bends Si₂O₇ groups"}, {"frequency_cm-1": 456, "symmetry": "B2u", "relative_intensity": null, "raman_active": false, "kinetic_energy": "O 45%, Sc 43%"}, {"frequency_cm-1": 458, "symmetry": "A2u (∥ c)", "relative_intensity": 14, "raman_active": false, "kinetic_energy": "O 51%, Si 47%", "motion": "bends Si₂O₇ groups"}, {"frequency_cm-1": 488, "symmetry": "E1g", "relative_intensity": null, "raman_active": true, "kinetic_energy": "O 66%, Si 34%", "motion": "bends Si₂O₇ groups"}, {"frequency_cm-1": 492, "symmetry": "E2u", "relative_intensity": null, "raman_active": false, "kinetic_energy": "O 59%, Si 35%", "motion": "bends Si₂O₇ groups"}, {"frequency_cm-1": 509, "symmetry": "E2g", "relative_intensity": null, "raman_active": true, "kinetic_energy": "O 69%, Si 31%", "motion": "bends Si₂O₇ groups"}, {"frequency_cm-1": 516, "symmetry": "E1u (⊥ c)", "relative_intensity": 1, "raman_active": false, "kinetic_energy": "O 65%, Si 29%", "motion": "bends Si₂O₇ groups"}, {"frequency_cm-1": 518, "symmetry": "B1g", "relative_intensity": null, "raman_active": false, "kinetic_energy": "O 73%, Si 25%", "motion": "bends Si₂O₇ groups"}, {"frequency_cm-1": 638, "symmetry": "B2u", "relative_intensity": null, "raman_active": false, "kinetic_energy": "Si 62%, O 38%", "motion": "stretches Si–O symmetrically"}, {"frequency_cm-1": 644, "symmetry": "A1g", "relative_intensity": null, "raman_active": true, "kinetic_energy": "Si 67%, O 33%", "motion": "stretches Si–O symmetrically"}, {"frequency_cm-1": 872, "symmetry": "A2u (∥ c)", "relative_intensity": 27, "raman_active": false, "kinetic_energy": "O 87%", "motion": "stretches Si–O"}, {"frequency_cm-1": 918, "symmetry": "E1g", "relative_intensity": null, "raman_active": true, "kinetic_energy": "O 57%, Si 43%", "motion": "stretches Si–O antisymmetrically"}, {"frequency_cm-1": 919, "symmetry": "E2g", "relative_intensity": null, "raman_active": true, "kinetic_energy": "O 58%, Si 42%", "motion": "stretches Si–O antisymmetrically"}, {"frequency_cm-1": 919, "symmetry": "E2u", "relative_intensity": null, "raman_active": false, "kinetic_energy": "O 56%, Si 44%", "motion": "stretches Si–O antisymmetrically"}, {"frequency_cm-1": 920, "symmetry": "E1u (⊥ c)", "relative_intensity": 100, "raman_active": false, "kinetic_energy": "O 56%, Si 44%", "motion": "stretches Si–O antisymmetrically"}, {"frequency_cm-1": 943, "symmetry": "B1g", "relative_intensity": null, "raman_active": false, "kinetic_energy": "O 95%", "motion": "stretches Si–O symmetrically"}, {"frequency_cm-1": 962, "symmetry": "B2u", "relative_intensity": null, "raman_active": false, "kinetic_energy": "O 78%, Si 21%", "motion": "stretches Si–O symmetrically"}, {"frequency_cm-1": 974, "symmetry": "A1g", "relative_intensity": null, "raman_active": true, "kinetic_energy": "O 82%, Si 18%", "motion": "stretches Si–O symmetrically"}, {"frequency_cm-1": 1033, "symmetry": "A2u (∥ c)", "relative_intensity": 17, "raman_active": false, "kinetic_energy": "O 88%", "motion": "stretches Si–O antisymmetrically"}, {"frequency_cm-1": 1090, "symmetry": "B1g", "relative_intensity": null, "raman_active": false, "kinetic_energy": "O 77%, Si 22%", "motion": "stretches Si–O antisymmetrically"}]}, "ground_state": {"method": "r²SCAN", "program": "dft", "energy_above_hull_meV_per_atom": 0, "magnetic_order": "none"}, "notes_on_the_results": {"notes": ["By symmetry, the optical modes are 4A1g + 5E1g + 7E2g, seen in Raman spectra alone; 6A2u + 7E1u, seen in infrared spectra alone; and A1u + A2g + 6B1g + B1u + B2g + 5B2u + 6E2u, seen in neither.", "The Born charges, as means over directions and each element's atoms, are 1.15 for K, 3.98 for Sc, 3.36 for Si and −2.02 for O. A line's dipole needn't follow from the mean Born charges, since their principal values run from 0.92 to 1.50 for K and from −3.80 to −1.21 for O.", "The lowest vibration at Γ, at 22 cm⁻¹, is too near zero to tell whether the crystal would distort."]}, "run_times": {"this_property": ["r²SCAN DFPT Γ-point phonons, permittivity and Born charges with their ground state (26 atoms, 32 k-points, further k-points of its own for the field's response): 53 s on 16 vCPUs (AMD EPYC)."]}}